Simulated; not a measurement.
{"formula": "LaAu4Sb", "space_group": "F-43m", "property": "relaxed structure and formation energy", "method": {"name": "r²SCAN", "program": "dft", "known_error": "On alloys and other crystals with few anions or none in our tests, it missed measured formation enthalpies by 0.05 eV per atom and volumes by 1.5% on average. Its competing phases and elements may have used any of our builds. Put on one zero, their energies agreed within 0.13 meV per atom in nine of ten, but about one magnetic run in fifty ended in another state."}, "notes": ["A learned potential took the relaxation's first steps, and DFT finished it. No distortion of lower symmetry was looked for, except any that an order of spins or orbitals brings, so the crystal may be unstable against one.", "The values with spin–orbit coupling rest on a further run, with no atom moved. All the others leave it out.", "The hull is built from a list of measured and predicted phases of these elements, in the same method. Most of those were relaxed by a learned potential and then loosely by DFT, which in a few left the potential's cell as it was.", "In our tests the cohesive energies of 22 transition metals missed by 0.4 eV per atom on average, and a compound carries its elements' errors in proportion.", "The states at the Fermi level are averaged over about 0.1 eV.", "The formation energy is relative to double hcp La, fcc Au and rhombohedral Sb.", "Our list of phases has no other structure of this formula, so none was compared."], "values": {"formation_energy_eV_per_atom": -0.487, "energy_above_hull_meV_per_atom": 107, "cohesive_energy_eV_per_atom": 3.85, "band_gap_eV": 0.0, "states_at_fermi_level_per_eV_per_atom": 0.17, "unenhanced_sommerfeld_coefficient_mJ_per_K2_per_mol_of_atoms": 0.39, "density_g_per_cm3": 13.34, "volume_Å3_per_atom": 21.75, "magnetic_order": "none", "formation_energy_with_spin_orbit_eV_per_atom": -0.494, "band_gap_with_spin_orbit_eV": 0.0, "states_at_fermi_level_with_spin_orbit_per_eV_per_atom": 0.18, "dimensions_of_bonding": 3, "is_polar": false, "nearest_neighbours_Å": {"Au–Au": 2.84, "Au–Sb": 3.34, "La–Au": 3.34}, "neighbours": {"La": "12 Au at 3.34 Å and 4 Sb at 3.49 Å", "Au": "6 Au (3 at 2.84 and 3 at 2.85 Å), 3 Sb at 3.34 Å and 3 La at 3.34 Å [icosahedron]", "Sb": "12 Au at 3.34 Å and 4 La at 3.49 Å"}, "lowest_mixture_of_other_formulas": [{"formula": "La3Au3Sb4", "space_group": "I-43d", "share_of_atoms": 0.417, "formation_energy_eV_per_atom": -1.086, "structure_is_from": "the Materials Project"}, {"formula": "LaAu6", "space_group": "C2/c", "share_of_atoms": 0.292, "formation_energy_eV_per_atom": -0.484, "structure_is_by_analogy": true}, {"formula": "Au", "share_of_atoms": 0.292}], "energy_above_that_mixture_meV_per_atom": 107}, "structure": {"cell": {"a": 8.052}, "sites": [["La", "4a", 0, 0, 0], ["Au", "16e", 0.6249, 0.6249, 0.6249], ["Sb", "4c", 0.25, 0.25, 0.25]], "relaxed_in": "r²SCAN", "before_relaxation": {"source": "a calculated one from the Alexandria database", "space_group": "F-43m", "cell": {"a": 8.107}, "sites": [["La", "4a", 0, 0, 0], ["Au", "16e", 0.6249, 0.6249, 0.6249], ["Sb", "4c", 0.25, 0.25, 0.25]]}}, "notes_on_the_results": {"notes": ["No lower state came from starting with parallel or opposed spins.", "It has no gap, as the valence and conduction bands overlap, by at least 0.32 eV.", "With spin–orbit coupling it has no gap, as the valence and conduction bands overlap by at least 0.32 eV. Without it there is none, as they overlap by at least 0.32 eV. The two overlaps come from different k-points, so a change in them needn't all be the coupling's."]}, "run_times": {"relaxation_and_ground_state": ["The learned potential PET-MAD, first guess at the structure, which DFT may not use (6 atoms): 11 s on 4 vCPUs (AMD EPYC).", "r²SCAN single point, 8 runs: from 6 s (6 atoms, 6×6×6 k-mesh, light settings) to 24 s (12 atoms, 108 k-points, spin-polarised, light settings) on 4 vCPUs (AMD EPYC), summing to 1.7 min.", "r²SCAN relaxation (6 atoms, 7×7×7 k-mesh, 4 steps): 10 s on 4 vCPUs (AMD EPYC).", "r²SCAN single point with band energies, 4 runs (6 atoms, 7×7×7 k-mesh): from 7 s (bands at 7 k-points) to 23 s (bands at 200 k-points) on 4 vCPUs (AMD EPYC), summing to 54 s.", "r²SCAN single point with density of states (6 atoms, 5×5×5 k-mesh, 10×10×10 k-mesh for the density of states): 12 s on 4 vCPUs (AMD EPYC).", "r²SCAN+SOC single point with density of states (6 atoms, 5×5×5 k-mesh, 10×10×10 k-mesh for the density of states): 12 s on 16 vCPUs (AMD EPYC).", "r²SCAN+SOC single point with band energies (6 atoms, 5×5×5 k-mesh, bands at 8 k-points): 14 s on 4 vCPUs (AMD EPYC).", "Together these used 17 vCPU-minutes."]}}